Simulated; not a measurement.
{"formula": "K3Mn4F12", "space_group": "Im-3m", "property": "magnetic ordering temperature, exchange couplings and magnons", "method": {"name": "r²SCAN linear response, with a classical Monte Carlo", "program": "The DFT code and UppASD 6.0.2"}, "notes": ["The spins are turned slightly, with all the electrons free to relax, and the energy is mapped on E = −Σ J e·e over pairs of unit vectors, so a positive J favours parallel spins.", "The response leaves out the U with which the crystal was relaxed.", "The Curie–Weiss temperature is much rougher than an ordering temperature, and can have the wrong sign where couplings compete.", "A coupling's neighbours are the number of such pairs that an atom of its first site has, on average.", "The remaining notes are on the crystal's structure and ground state.", "r²SCAN+U can choose the wrong magnetic order, or give one to a crystal that really has none."], "caution": "Some of these results are doubtful; see the notes after them.", "values": {"curie_temperature_K": 156, "mean_field_temperature_K": 238, "curie_weiss_temperature_K": 238, "model_keeps_the_order": true, "magnon_bandwidth_meV": 56, "spin_wave_stiffness_meV_Å2": 47, "exchange_stiffness_pJ_per_m": 1.3, "mean_spins_with_what_they_induce_μB": {"Mn": 4.75}, "chief_couplings": [{"pair": "Mn–Mn", "distance_Å": 4.11, "neighbours": 6, "J_meV": 11.0}, {"pair": "Mn–Mn", "distance_Å": 5.81, "neighbours": 6, "J_meV": 0.6}, {"pair": "Mn–Mn", "distance_Å": 5.81, "neighbours": 6, "J_meV": 0.2}, {"pair": "Mn–Mn", "distance_Å": 8.22, "neighbours": 6, "J_meV": -1.6}]}, "structure": {"cell": {"a": 8.222}, "sites": [["K", "6b", 0, 0.5, 0.5], ["Mn", "8c", 0.25, 0.25, 0.25], ["F", "24h", 0, 0.2574, 0.2574]], "relaxed_in": "r²SCAN+U (U = 1.7 eV on Mn)", "starting_structure": "a calculated one from the Alexandria database"}, "ground_state": {"method": "r²SCAN+U", "program": "dft", "energy_above_hull_meV_per_atom": 0, "magnetic_order": "ferromagnetic"}, "notes_on_the_results": {"notes": ["An oxide or a halide without a gap is often a false metal, whose couplings can be far from the real crystal's.", "In this calculation it is a metal. The moment on F (0.10 μB) counts as induced, and not as a spin. Induced moments are by Hirshfeld's partitioning.", "All of one atom's couplings add up to: Mn +61.6 meV. The model fades them out between 12 and 24 Å, and each sum is of the faded ones, though the chief couplings are given whole.", "In the model this order is stable against every small turn, so no spiral, canting or other order lies lower.", "The magnons are from linear spin-wave theory without anisotropy. The higher magnons would be broadened by the electrons' spin flips.", "The response is on a k-mesh of 343 points, with a smearing of 0.1 eV.", "A metal's distant couplings converge slowly. In our test on 142 metals of up to 16 atoms, by the force theorem, a k-mesh 1.5 times as fine, with the couplings faded out by 36 Å, changed the mean-field temperature by a median 1%. It changed those stiffnesses and magnon speeds that we would give as values by a median 3%, and one in ten by over 14%, and it reversed the order's stability against small turns in 9 of the metals.", "The remaining notes are on the crystal's structure and ground state.", "The crystal comes out as a metal with its U, which suits insulators: a U favours moments, and an order of charges or orbitals that would open a gap can be missed."]}, "run_times": {"this_property": ["r²SCAN single point (19 atoms, 4×4×4 k-mesh, spin-polarised, light settings): 34 s on 4 vCPUs (Intel Xeon).", "r²SCAN single point with exchange couplings (19 atoms, 7×7×7 k-mesh, spin-polarised): 8.2 min on 4 vCPUs (Intel Xeon).", "UppASD, classical Heisenberg Monte Carlo temperature scan with the model's ground state and spin waves (4 spins and 1,692 couplings per cell, supercells of some thousands of spins): 3.6 min on 2 vCPUs (AMD EPYC).", "Together these used 42 vCPU-minutes."]}}